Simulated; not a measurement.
{"formula": "KBaCoH6", "space_group": "F-43m", "property": "spin–orbit splittings at the band edges", "method": {"name": "r²SCAN with spin–orbit coupling", "program": "dft", "known_error": "In our tests on 11 semiconductors with no atom heavier than tellurium, r²SCAN's split-off energies were typically 5% under the measured ones (in Carrier and Wei, arXiv:cond-mat/0403409), while its gaps are usually too narrow, and its spin splittings have had only one test against measurement (Sakano et al., arXiv:1205.3005)."}, "notes": ["The bands, and so the gap, were made self-consistent with spin–orbit coupling, with no atom moved.", "The remaining notes are on the crystal's structure and ground state.", "The gap in r²SCAN is typically 20 to 30% too narrow, by our tests."], "structure": {"cell": {"a": 7.812}, "sites": [["K", "4a", 0, 0, 0], ["Ba", "4b", 0.5, 0.5, 0.5], ["Co", "4c", 0.25, 0.25, 0.25], ["H", "24g", 0.0515, 0.25, 0.25]], "relaxed_in": "r²SCAN", "starting_structure": "a calculated one, made by putting other elements into a structure from the Materials Project or the Crystallography Open Database and relaxing it with the learned potential PET-OMat"}, "values": {"r²SCAN_gap_without_the_coupling_eV": 2.33, "r²SCAN_gap_with_the_coupling_eV": 2.28, "valence_top_at": "Γ", "conduction_bottom_at": "X", "valence_split_off_energy_eV": 0.084, "valence_spin_splitting_meV": 0, "valence_spin_splitting_coefficient_α_eV_Å": "under 0.05", "conduction_spin_splitting_meV": 0, "conduction_spin_splitting_coefficient_α_eV_Å": "under 0.05"}, "ground_state": {"method": "r²SCAN", "program": "dft", "energy_above_hull_meV_per_atom": 0, "magnetic_order": "none"}, "notes_on_the_results": {"notes": ["Without the coupling, the valence edge at Γ is a threefold level. With it, the edge there is twofold, counting spins, and a fourfold level lies 84 meV lower, which is the split-off energy. The coupling has the reverse of its sign in p orbitals, so papers often give this energy a minus sign.", "Without the coupling, the conduction edge isn't a threefold level that lies clear of the other bands, so it gets no split-off energy.", "Spins at the valence edge: the band's two branches lie within 1 meV of each other. Near Γ they have no splitting that is linear in k, or one with a coefficient under 0.05 eV Å.", "Spins at the conduction edge: the band's two branches lie within 1 meV of each other. Near X they have no splitting that is linear in k, or one with a coefficient under 0.05 eV Å. The fit gives about 0.019, which is too small to be resolved here."]}, "run_times": {"this_property": ["r²SCAN+SOC single point with band energies (9 atoms, 4×4×4 k-mesh, with a search for the band edges over many further k-points): 6 s on 16 vCPUs (AMD EPYC)."]}}